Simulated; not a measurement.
{"material": "amorphous SiO₂/largely crystalline HfO₂ with an oxide layer of 50% Ba and 50% Rb", "family": "dipole layers between amorphous silica and largely crystalline hafnia", "design": {"dopant": "Ba", "codopant": "Rb", "share": 50}, "added_cations_1e14_per_cm2": {"Ba": 3.63, "Rb": 3.63}, "method": "Learned potentials made this structure. NEP89 quenched the two films, and PET-MAD relaxed them, and then, with every mass set to 25 u, melted the middle of the stack at 5000 K, held it at 3200 K for 4.5 ps, cooled it to 1400 K in 9 ps and then to 100 K, and relaxed it. r²SCAN at 500 eV (PAW, Γ point, dipole correction) then relaxed it for up to 12 steps, towards 0.12 eV/Å. Atoms tagged 0 stayed where the potentials put them, and those tagged 2 moved as one body. The undoped stacks' and crystalline oxides' values were calculated beforehand in the DFT code, with the same PAW files. A threshold shift is the vacuum step of a blank, which is the same stack with a layer of HfO₂, less this stack's.", "check_against_measurements": "This method missed its check: for six elements, differences between mean shifts were 0.32 V off, where 0.25 was allowed and predicting no change gives 0.44. That supports a large change's direction, and not its size. The other quantities are unchecked. No measured shift was compared for Ba. No measured shift was compared for Rb.", "limits": "There is no silicon channel, gate metal or fixed charge, and the layer was put at the interface by hand. The potentials have no explicit long-range electrostatics. PET-MAD's energies favour large dipoles more than r²SCAN's do, so it probably exaggerates differences between layers. The slab's free faces can set its gap. The melt's height is fixed by an assumed volume for each oxide, which the added thickness mostly repeats.", "note": "This is one small glass. Its step scatters from glass to glass by 0.6 to 1.2 V, depending on the layer, so only the mean of many is a prediction. A state's shares are as the DFT code divides it among the atoms, and another division would give other shares.", "zero_of_the_shifts": "The blank only adds HfO₂ to HfO₂, which should shift nothing, yet its vacuum step lies 0.26 ± 0.05 V from that of the stack with no layer, for an unknown cause. So the zero of these shifts is unsure by about that much, and those from the blank were mostly more negative than the measured ones.", "threshold_shift_of_all_cells_V": {"mean": -1.64, "standard_error": 0.106, "cells": 126, "mean_from_the_stack_with_no_layer": -1.378}, "r2SCAN": {"vacuum_step_hafnia_less_silica_eV": -1.002, "slab_gap_eV": 4.055, "highest_filled_state_shares": {"O": 0.93, "Si": 0.0, "Hf": 0.03, "Ba": 0.02, "Rb": 0.0}, "lowest_empty_state_shares": {"O": 0.53, "Si": 0.02, "Hf": 0.14, "Ba": 0.22, "Rb": 0.09}, "threshold_shift_V": 0.235, "largest_force_left_eV_per_angstrom": 0.082, "dopants": {"Ba": {"effective_coordination_number": 4.61, "oxygen_bond_angstrom": 2.656, "share_of_its_oxygens_on_Si": 0.27, "share_of_its_oxygens_on_Hf": 0.8}, "Rb": {"effective_coordination_number": 5.21, "oxygen_bond_angstrom": 2.868, "share_of_its_oxygens_on_Si": 0.76, "share_of_its_oxygens_on_Hf": 0.53}}, "Si_O_Si_bridges": 43, "oxygens_on_one_Si": 10, "O_O_bonds": 0}, "structure_from_the_learned_potentials": {"cell_angstrom": [10.5, 10.5, 30.0], "elements": "O Si Si O O Si Si O O Si O O O O O O Si Si O O O O O Si O O O O O Si O O Si Si Si O O O O O Si O Si O O Si O Si O O O O O O Si Si Si O Si O Si O O O O O Si Si Si O O O O O Hf O O O O O Hf O Hf O Hf O O O O Hf O O O O O Hf O Hf Hf O Hf O O Hf Hf O O O O Hf O O Hf O O Hf Hf O Hf Hf O Hf Hf O O O Hf O O O O Hf O Hf O O Hf Hf O O O O O O O O Ba Rb O Ba Rb Rb O O Rb Ba Ba O", "tags": "10001001011011011111001100001111101001110010110010011001110010110010011122221221212122121122222112222121121211221221121211111121211221122211111111111111111111", "positions_angstrom": [[3.989, 2.271, 12.656], [0.858, 0.258, 6.763], [0.683, 7.931, 6.415], [0.767, 7.976, 8.045], [0.139, 5.14, 11.919], [5.648, 7.048, 6.67], [1.409, 3.101, 6.828], [0.169, 6.502, 19.01], [6.904, 7.275, 5.617], [3.931, 1.132, 11.574], [10.283, 9.752, 12.661], [8.52, 2.298, 8.291], [6.976, 1.815, 12.879], [10.469, 8.214, 14.89], [2.857, 6.079, 8.135], [2.787, 0.026, 12.013], [0.758, 9.107, 13.818], [6.843, 0.811, 11.666], [9.066, 7.678, 11.498], [2.025, 8.742, 10.212], [10.346, 3.455, 6.57], [1.143, 9.414, 5.881], [7.065, 1.52, 10.227], [9.315, 9.286, 11.433], [4.306, 6.373, 6.014], [8.108, 4.556, 7.069], [7.948, 8.412, 7.702], [8.141, 2.042, 5.817], [5.897, 6.087, 18.762], [7.896, 2.761, 9.701], [9.45, 3.376, 13.453], [2.364, 5.984, 10.773], [5.394, 7.914, 10.585], [8.178, 8.204, 6.081], [3.199, 7.677, 17.999], [1.36, 10.481, 8.286], [1.685, 6.778, 5.887], [3.447, 1.629, 10.072], [6.179, 9.049, 9.684], [4.236, 8.387, 11.628], [8.206, 0.493, 6.371], [6.148, 6.028, 7.818], [9.355, 4.138, 12.077], [6.993, 0.261, 7.466], [2.55, 4.838, 13.195], [2.709, 8.952, 11.649], [1.627, 2.932, 8.415], [8.802, 3.104, 6.894], [10.048, 9.547, 9.997], [5.395, 8.51, 7.399], [6.852, 3.969, 9.32], [9.053, 3.237, 10.736], [4.672, 6.744, 9.766], [9.749, 0.4, 6.885], [2.838, 5.842, 6.541], [2.637, 2.99, 9.718], [8.004, 6.543, 11.052], [6.537, 7.15, 11.446], [6.639, 9.308, 8.134], [1.596, 1.596, 6.195], [1.756, 4.875, 11.831], [2.412, 4.269, 6.255], [5.312, 0.266, 11.547], [7.931, 10.074, 11.689], [9.667, 7.594, 5.892], [8.064, 9.692, 5.376], [3.427, 5.751, 9.582], [0.899, 9.18, 9.136], [7.376, 5.182, 8.386], [8.188, 6.123, 9.482], [1.755, 3.42, 11.009], [3.779, 4.161, 9.554], [4.564, 6.536, 22.812], [4.233, 8.285, 24.623], [3.085, 10.036, 24.197], [7.042, 4.786, 24.577], [4.565, 4.336, 17.045], [9.486, 8.288, 24.62], [7.085, 10.039, 22.618], [8.615, 4.813, 17.49], [0.421, 1.286, 23.091], [3.036, 4.95, 20.59], [5.678, 4.785, 23.099], [6.508, 9.937, 15.885], [3.088, 3.035, 24.195], [1.79, 4.791, 24.573], [2.02, 8.215, 16.995], [7.091, 6.53, 22.616], [5.714, 4.694, 20.978], [7.065, 9.903, 20.42], [4.561, 3.036, 22.804], [4.559, 10.038, 22.813], [9.812, 6.539, 22.808], [1.789, 1.286, 24.563], [9.486, 4.791, 24.624], [10.228, 1.238, 18.971], [2.972, 6.066, 18.313], [8.341, 6.536, 24.2], [5.676, 1.288, 23.102], [9.484, 1.282, 24.619], [8.339, 3.037, 24.206], [9.186, 8.636, 17.393], [1.836, 3.04, 22.611], [1.874, 3.22, 20.457], [4.389, 4.582, 19.038], [7.091, 3.036, 22.619], [6.18, 1.263, 20.906], [9.812, 3.04, 22.815], [0.889, 1.424, 20.772], [9.691, 4.63, 19.107], [9.805, 10.036, 22.802], [7.044, 8.286, 24.569], [6.645, 8.554, 17.156], [1.836, 10.033, 22.61], [1.84, 6.535, 22.611], [7.094, 3.121, 20.467], [6.767, 6.503, 20.49], [4.23, 1.29, 24.623], [0.403, 9.463, 16.615], [3.088, 6.535, 24.198], [0.523, 4.772, 20.932], [6.614, 4.904, 16.995], [1.765, 6.532, 20.352], [5.803, 8.319, 21.017], [8.033, 7.952, 19.876], [8.972, 10.359, 19.899], [0.426, 4.79, 23.096], [4.593, 8.212, 17.378], [1.792, 8.288, 24.568], [0.774, 9.896, 18.697], [0.572, 8.146, 20.997], [8.339, 10.035, 24.199], [7.042, 1.29, 24.578], [9.896, 8.476, 19.352], [2.925, 8.095, 19.576], [4.232, 4.782, 24.618], [0.425, 8.289, 23.092], [5.674, 8.287, 23.099], [6.216, 3.399, 18.718], [10.138, 0.877, 16.965], [8.196, 5.009, 20.399], [6.72, 3.473, 15.613], [6.275, 9.988, 18.648], [3.49, 2.672, 19.38], [6.73, 6.737, 16.168], [8.094, 5.252, 12.053], [5.255, 1.6, 17.181], [4.283, 8.757, 14.589], [0.681, 3.2, 18.762], [3.102, 10.371, 20.405], [9.053, 6.009, 14.818], [2.043, 5.333, 15.844], [1.922, 8.315, 12.934], [8.797, 2.61, 19.556], [1.487, 2.161, 13.672], [8.377, 1.592, 14.948], [5.501, 4.03, 13.267], [1.346, 10.231, 14.838]]}, "structure_after_r2SCAN": {"cell_angstrom": [10.5, 10.5, 30.0], "elements": "O Si Si O O Si Si O O Si O O O O O O Si Si O O O O O Si O O O O O Si O O Si Si Si O O O O O Si O Si O O Si O Si O O O O O O Si Si Si O Si O Si O O O O O Si Si Si O O O O O Hf O O O O O Hf O Hf O Hf O O O O Hf O O O O O Hf O Hf Hf O Hf O O Hf Hf O O O O Hf O O Hf O O Hf Hf O Hf Hf O Hf Hf O O O Hf O O O O Hf O Hf O O Hf Hf O O O O O O O O Ba Rb O Ba Rb Rb O O Rb Ba Ba O", "tags": "10001001011011011111001100001111101001110010110010011001110010110010011122221221212122121122222112222121121211221221121211111121211221122211111111111111111111", "positions_angstrom": [[4.006, 2.243, 12.618], [0.858, 0.258, 6.763], [0.683, 7.931, 6.415], [0.767, 7.976, 8.045], [0.157, 5.123, 11.865], [5.648, 7.048, 6.67], [1.409, 3.101, 6.828], [0.163, 6.353, 18.868], [6.904, 7.275, 5.617], [3.945, 1.104, 11.541], [10.295, 9.748, 12.634], [8.52, 2.298, 8.291], [6.989, 1.809, 12.828], [10.486, 8.142, 14.796], [2.857, 6.079, 8.135], [2.805, -0.004, 11.975], [0.782, 9.057, 13.752], [6.848, 0.793, 11.63], [9.085, 7.669, 11.492], [2.05, 8.725, 10.171], [10.346, 3.455, 6.57], [1.143, 9.414, 5.881], [7.061, 1.505, 10.192], [9.322, 9.276, 11.417], [4.306, 6.373, 6.014], [8.108, 4.556, 7.069], [7.948, 8.412, 7.702], [8.141, 2.042, 5.817], [5.887, 5.92, 18.637], [7.892, 2.756, 9.694], [9.494, 3.348, 13.418], [2.389, 5.954, 10.755], [5.418, 7.878, 10.574], [8.178, 8.204, 6.081], [3.242, 7.567, 17.887], [1.36, 10.481, 8.286], [1.685, 6.778, 5.887], [3.46, 1.604, 10.04], [6.196, 9.019, 9.677], [4.253, 8.352, 11.602], [8.206, 0.493, 6.371], [6.148, 6.028, 7.818], [9.38, 4.121, 12.051], [6.993, 0.261, 7.466], [2.548, 4.823, 13.182], [2.732, 8.925, 11.606], [1.627, 2.932, 8.415], [8.802, 3.104, 6.894], [10.053, 9.544, 9.986], [5.395, 8.51, 7.399], [6.852, 3.969, 9.32], [9.054, 3.22, 10.722], [4.711, 6.689, 9.768], [9.749, 0.4, 6.885], [2.838, 5.842, 6.541], [2.656, 2.971, 9.7], [8.026, 6.532, 11.051], [6.562, 7.134, 11.444], [6.639, 9.308, 8.134], [1.596, 1.596, 6.195], [1.774, 4.854, 11.811], [2.412, 4.269, 6.255], [5.325, 0.238, 11.511], [7.936, 10.059, 11.661], [9.667, 7.594, 5.892], [8.064, 9.692, 5.376], [3.448, 5.724, 9.566], [0.899, 9.18, 9.136], [7.376, 5.182, 8.386], [8.196, 6.12, 9.476], [1.786, 3.397, 10.998], [3.799, 4.136, 9.513], [4.561, 6.386, 22.681], [4.231, 8.136, 24.492], [3.082, 9.886, 24.066], [7.04, 4.636, 24.445], [4.563, 4.187, 16.908], [9.484, 8.139, 24.489], [7.082, 9.89, 22.486], [8.618, 4.682, 17.383], [0.419, 1.136, 22.959], [3.014, 4.813, 20.435], [5.675, 4.636, 22.967], [6.577, 9.791, 15.747], [3.085, 2.886, 24.063], [1.788, 4.642, 24.442], [2.079, 8.132, 16.875], [7.088, 6.38, 22.484], [5.694, 4.543, 20.846], [7.047, 9.759, 20.287], [4.558, 2.886, 22.673], [4.557, 9.889, 22.681], [9.81, 6.39, 22.676], [1.786, 1.136, 24.432], [9.483, 4.642, 24.492], [10.221, 1.094, 18.887], [3.002, 5.954, 18.164], [8.338, 6.387, 24.069], [5.674, 1.138, 22.97], [9.481, 1.132, 24.487], [8.337, 2.887, 24.074], [9.182, 8.508, 17.253], [1.833, 2.89, 22.479], [1.869, 3.083, 20.323], [4.372, 4.441, 18.895], [7.089, 2.887, 22.488], [6.162, 1.116, 20.77], [9.809, 2.89, 22.684], [0.894, 1.276, 20.645], [9.676, 4.477, 19.002], [9.803, 9.886, 22.671], [7.042, 8.136, 24.438], [6.726, 8.444, 17.047], [1.833, 9.884, 22.479], [1.838, 6.386, 22.479], [7.076, 2.977, 20.339], [6.75, 6.354, 20.357], [4.228, 1.141, 24.492], [0.428, 9.362, 16.525], [3.085, 6.385, 24.067], [0.515, 4.63, 20.804], [6.622, 4.775, 16.885], [1.747, 6.4, 20.217], [5.799, 8.175, 20.882], [7.982, 7.8, 19.659], [8.964, 10.196, 19.792], [0.424, 4.64, 22.965], [4.65, 8.105, 17.306], [1.79, 8.138, 24.436], [0.767, 9.745, 18.592], [0.542, 7.988, 20.864], [8.337, 9.886, 24.068], [7.039, 1.141, 24.447], [9.867, 8.326, 19.224], [2.924, 7.96, 19.465], [4.23, 4.632, 24.486], [0.423, 8.14, 22.961], [5.671, 8.138, 22.967], [6.214, 3.25, 18.584], [10.147, 0.762, 16.88], [8.181, 4.863, 20.286], [6.744, 3.344, 15.512], [6.303, 9.905, 18.503], [3.473, 2.521, 19.236], [6.74, 6.613, 16.067], [8.122, 5.236, 12.041], [5.232, 1.481, 17.054], [4.306, 8.653, 14.525], [0.674, 3.055, 18.642], [3.126, 10.242, 20.273], [9.071, 5.968, 14.772], [1.932, 5.256, 15.794], [1.93, 8.27, 12.864], [8.784, 2.465, 19.442], [1.504, 2.116, 13.632], [8.414, 1.491, 14.869], [5.538, 3.989, 13.273], [1.383, 10.166, 14.777]]}, "run_times": ["melt and quench of 2 cells with the learned potential PET-MAD, 64 runs (158 atoms): 2,030 to 7,822 s each on 4 vCPUs (AMD EPYC, Intel Xeon).", "r²SCAN relaxation, 126 runs (158 atoms): 132 to 1,208 s each on 16 vCPUs (AMD EPYC, Intel Xeon).", "HSE06 single point, 4 runs (158 atoms): 403 to 913 s each on 16 vCPUs (AMD EPYC, Intel Xeon)."]}